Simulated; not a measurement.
{"material": "amorphous Ge₀.₇B₀.₃O₁.₈₅ on Si", "family": "amorphous insulators on silicon, germanium and other cubic channels", "design": {"channel": "Si", "host": "Ge", "guest": "B", "share": 0.3, "nitrogen": 0}, "what": "one periodic stack of amorphous Ge₀.₇B₀.₃O₁.₈₅ and Si(001), with two interfaces", "formula": "B14Ge32O101Si88", "method": "A stack is periodic, with two abrupt interfaces on Si(001), and has no native oxide, interlayer, hydrogen or fixed charge. The insulator has just enough extra anions to take the electrons of the faces' cut bonds. The insulator was melted and quenched between the faces by the learned potential PET-MAD, with every mass set to 25 u, under restraints that keep the channel whole, its back bonds free of anions, the anions apart and the film unpolarised. Then r²SCAN relaxed it for up to about eight steps at one k-point, with the channel's inner planes held, and lined up the two sides by the potentials at their atoms. The insulator's edges are medians over 6 cells of the glass alone, which PET-MAD quenched and r²SCAN relaxed. They are from PBE0 with 1/ε∞ of exact exchange, in one snapshot of PET-MAD's zero-point and 300 K vibrations. The channel's edges are HSE06's at r²SCAN's lattice, with the valence edge raised as spin–orbit coupling raises r²SCAN's. The code is our DFT code, but for the channel's lattice and spin–orbit shift and the glass's ε∞, which are VASP's.", "check_against_measurements": {"summary": "This method failed its check, against internal photoemission from one group on 12 channels and photoemission from seven groups on silicon. Between channels, a change in the insulator's conduction edge over the channel's valence edge was 0.68 eV off (root mean square), where 0.5 was allowed and predicting no change gives 0.70. A change of insulator was 0.69 eV off for electrons, against 0.64, and 0.87 for holes, against 0.92. Without silica, both were about twice as far off as predicting no change. Against internal photoemission, the conduction edges of insulators other than silica lay 0.5 eV too low on silicon, on average, and 0.5 eV too high on germanium. Barriers for holes were 0.7 eV too high on average, and Al₂O₃'s and HfO₂'s on silicon 0.9 to 2.3 eV too high. Nine of the alloy channels weren't compared, SiGe among them. The channel's gap, which the barrier for electrons subtracts, is unchecked, as are the density, the permittivity and the bonds.", "properties": {}}, "caveats": ["The potential feels no long-range field, and it sets where the ions near the interface end up, and so the interface's dipole. Melting eight pairs again in r²SCAN moved their mean barriers by up to 0.7 eV, and the standard errors leave that out.", "A stack has a gap if r²SCAN gives it over 0.3 eV at its one k-point. The others are averaged in, and the mean is unsound if they are the majority.", "By our own rule, a cell is partly crystallised if its cations' strongest Bragg peak is over half a perfect crystal's. Glassy ones have 0.15 to 0.4 of it, and some lie between.", "The hybrid's gaps of these glasses can miss those of real films by about 2 eV either way. Silica's is 9.9 eV against a measured 8.9 (Afanas'ev and Stesmans, 2000)."], "this_stack": {"electron_barrier_ev": null, "hole_barrier_ev": null, "r2scan_gap_at_one_k_point_ev": 0.027}, "mean_of_all_stacks": {"electron_barrier_ev": null, "hole_barrier_ev": null, "percent_with_a_gap": 20.0}, "partly_crystallised": false, "strongest_bragg_peak_of_the_cations": 0.179, "mean_atom_of_the_channel_faces": {"bonds_to_insulator_anions": 2.125, "bonds_to_insulator_cations": 0.0, "bonds_along_the_face": 0.0, "share_with_under_four_bonds": 0.0}, "largest_force_left_ev_angstrom": 0.095, "quench_ps": 14.7, "structure_from_learned_potential": {"lattice_angstrom": [[10.88, 0.0, 0.0], [0.0, 10.88, 0.0], [0.0, 0.0, 33.201]], "sites_fractional": [["Si", 0.0219, 0.0254, 0.3968], ["Si", 0.2225, 0.2275, 0.4031], ["Si", 0.96, 0.4723, 0.4117], ["Si", 0.2866, 0.7679, 0.4104], ["Si", 0.4748, 0.9958, 0.4098], ["Si", 0.7909, 0.2414, 0.4322], ["Si", 0.5433, 0.5217, 0.4172], ["Si", 0.7546, 0.7308, 0.417], ["Si", 0.1129, 0.378, 0.3692], ["Si", 0.3723, 0.1267, 0.3648], ["Si", 0.1352, 0.8678, 0.3671], ["Si", 0.389, 0.6169, 0.3721], ["Si", 0.6238, 0.3827, 0.3686], ["Si", 0.8617, 0.1419, 0.3681], ["Si", 0.6355, 0.8809, 0.3763], ["Si", 0.8756, 0.6247, 0.3695], ["Si", 0.9961, 0.2542, 0.3267], ["Si", 0.2513, 0.9978, 0.3255], ["Si", 0.0013, 0.7479, 0.3283], ["Si", 0.2509, 0.5007, 0.3303], ["Si", 0.5023, 0.2541, 0.328], ["Si", 0.7486, 0.0008, 0.3296], ["Si", 0.5081, 0.7532, 0.331], ["Si", 0.7507, 0.5017, 0.3278], ["Si", 0.125, 0.125, 0.2867], ["Si", 0.375, 0.375, 0.2867], ["Si", 0.125, 0.625, 0.2867], ["Si", 0.375, 0.875, 0.2867], ["Si", 0.625, 0.125, 0.2867], ["Si", 0.875, 0.375, 0.2867], ["Si", 0.625, 0.625, 0.2867], ["Si", 0.875, 0.875, 0.2867], ["Si", 0.0, 0.0, 0.2458], ["Si", 0.25, 0.25, 0.2458], ["Si", 0.0, 0.5, 0.2458], ["Si", 0.25, 0.75, 0.2458], ["Si", 0.5, 0.0, 0.2458], ["Si", 0.75, 0.25, 0.2458], ["Si", 0.5, 0.5, 0.2458], ["Si", 0.75, 0.75, 0.2458], ["Si", 0.125, 0.375, 0.2048], ["Si", 0.375, 0.125, 0.2048], ["Si", 0.125, 0.875, 0.2048], ["Si", 0.375, 0.625, 0.2048], ["Si", 0.625, 0.375, 0.2048], ["Si", 0.875, 0.125, 0.2048], ["Si", 0.625, 0.875, 0.2048], ["Si", 0.875, 0.625, 0.2048], ["Si", 0.0, 0.25, 0.1638], ["Si", 0.25, 0.0, 0.1638], ["Si", 0.0, 0.75, 0.1638], ["Si", 0.25, 0.5, 0.1638], ["Si", 0.5, 0.25, 0.1638], ["Si", 0.75, 0.0, 0.1638], ["Si", 0.5, 0.75, 0.1638], ["Si", 0.75, 0.5, 0.1638], ["Si", 0.125, 0.125, 0.1229], ["Si", 0.375, 0.375, 0.1229], ["Si", 0.125, 0.625, 0.1229], ["Si", 0.375, 0.875, 0.1229], ["Si", 0.625, 0.125, 0.1229], ["Si", 0.875, 0.375, 0.1229], ["Si", 0.625, 0.625, 0.1229], ["Si", 0.875, 0.875, 0.1229], ["Si", 0.997, 0.0041, 0.0823], ["Si", 0.2502, 0.2462, 0.0814], ["Si", 0.9983, 0.5005, 0.0802], ["Si", 0.2502, 0.7499, 0.0821], ["Si", 0.5028, 0.9995, 0.0792], ["Si", 0.749, 0.2511, 0.0813], ["Si", 0.4978, 0.501, 0.0833], ["Si", 0.7531, 0.7495, 0.0823], ["Si", 0.1198, 0.3673, 0.0408], ["Si", 0.375, 0.1231, 0.0379], ["Si", 0.1259, 0.8791, 0.0433], ["Si", 0.369, 0.619, 0.0422], ["Si", 0.6207, 0.3769, 0.0423], ["Si", 0.8804, 0.1346, 0.0415], ["Si", 0.6357, 0.8733, 0.0395], ["Si", 0.873, 0.6278, 0.0389], ["Si", 0.014, 0.231, 0.9953], ["Si", 0.2188, 0.0223, 0.0], ["Si", 0.9845, 0.7798, 0.0026], ["Si", 0.2652, 0.4721, 0.0015], ["Si", 0.4794, 0.2749, 0.0002], ["Si", 0.7531, 0.9189, 0.9791], ["Si", 0.5159, 0.7268, 0.0056], ["Si", 0.7183, 0.5223, 0.0012], ["O", 0.6245, 0.4045, 0.8866], ["O", 0.4193, 0.2725, 0.504], ["B", 0.6911, 0.5813, 0.7857], ["Ge", 0.9704, 0.4197, 0.5706], ["Ge", 0.254, 0.6953, 0.5906], ["O", 0.6504, 0.2388, 0.45], ["O", 0.9457, 0.5303, 0.6082], ["B", 0.0283, 0.6161, 0.6211], ["O", 0.6287, 0.6062, 0.751], ["B", 0.9929, 0.1789, 0.8472], ["O", 0.7257, 0.8214, 0.9424], ["O", 0.4968, 0.0668, 0.7548], ["O", 0.7278, 0.9744, 0.4805], ["Ge", 0.0696, 0.2101, 0.6252], ["O", 0.1144, 0.62, 0.9044], ["O", 0.8853, 0.3801, 0.8925], ["O", 0.7153, 0.1058, 0.7635], ["O", 0.2446, 0.0899, 0.7614], ["Ge", 0.2197, 0.3302, 0.6979], ["O", 0.7972, 0.003, 0.5615], ["B", 0.0416, 0.7032, 0.9214], ["O", 0.7532, 0.6173, 0.8903], ["Ge", 0.1909, 0.4996, 0.7754], ["O", 0.3195, 0.0331, 0.5505], ["B", 0.3793, 0.7024, 0.8945], ["Ge", 0.8641, 0.0711, 0.7816], ["O", 0.5406, 0.8434, 0.6459], ["O", 0.7626, 0.4579, 0.9597], ["O", 0.1902, 0.5259, 0.9648], ["O", 0.3561, 0.8554, 0.7829], ["O", 0.0903, 0.2721, 0.675], ["O", 0.6281, 0.4135, 0.6124], ["O", 0.7737, 0.6648, 0.8018], ["O", 0.2083, 0.9903, 0.8813], ["O", 0.0444, 0.7259, 0.9622], ["O", 0.2653, 0.4565, 0.9024], ["O", 0.8448, 0.3789, 0.4241], ["B", 0.2458, 0.0424, 0.517], ["O", 0.2967, 0.8087, 0.6254], ["B", 0.47, 0.8655, 0.9332], ["Ge", 0.9262, 0.7766, 0.5015], ["O", 0.2993, 0.544, 0.6039], ["O", 0.2629, 0.7138, 0.4553], ["Ge", 0.593, 0.5599, 0.6337], ["O", 0.434, 0.0554, 0.6215], ["O", 0.3743, 0.3755, 0.9884], ["Ge", 0.6704, 0.9721, 0.5302], ["O", 0.9361, 0.1262, 0.6276], ["O", 0.0942, 0.6856, 0.5947], ["Ge", 0.3987, 0.9163, 0.6445], ["O", 0.0949, 0.3465, 0.4764], ["O", 0.0989, 0.2038, 0.8251], ["O", 0.3817, 0.8806, 0.416], ["O", 0.5099, 0.4694, 0.4618], ["Ge", 0.7557, 0.8218, 0.8087], ["O", 0.1926, 0.1109, 0.6188], ["O", 0.4888, 0.7429, 0.7203], ["O", 0.35, 0.2334, 0.6987], ["O", 0.6786, 0.1733, 0.6081], ["O", 0.3005, 0.7326, 0.542], ["Ge", 0.6927, 0.3102, 0.5796], ["O", 0.2469, 0.9579, 0.9556], ["O", 0.9861, 0.4823, 0.5232], ["O", 0.4618, 0.8073, 0.9692], ["O", 0.0713, 0.7141, 0.5042], ["O", 0.5723, 0.0974, 0.5298], ["B", 0.6079, 0.7056, 0.7267], ["O", 0.938, 0.9533, 0.4298], ["O", 0.7485, 0.8592, 0.8595], ["B", 0.9491, 0.2879, 0.9116], ["O", 0.6349, 0.1394, 0.8845], ["O", 0.8685, 0.9105, 0.784], ["Ge", 0.3549, 0.0894, 0.7229], ["Ge", 0.4821, 0.945, 0.797], ["O", 0.2433, 0.4164, 0.5279], ["Ge", 0.2149, 0.7821, 0.5004], ["B", 0.2218, 0.5651, 0.9248], ["Ge", 0.8808, 0.0209, 0.4739], ["O", 0.6135, 0.8606, 0.7861], ["O", 0.9651, 0.9349, 0.5078], ["O", 0.7313, 0.0563, 0.9602], ["B", 0.6251, 0.0646, 0.7388], ["O", 0.233, 0.7407, 0.7123], ["O", 0.3445, 0.96, 0.6936], ["Ge", 0.249, 0.2949, 0.4913], ["O", 0.8863, 0.1347, 0.8296], ["B", 0.2257, 0.9776, 0.9174], ["Ge", 0.3136, 0.499, 0.8557], ["Ge", 0.3296, 0.1348, 0.5912], ["Ge", 0.5689, 0.4679, 0.5113], ["O", 0.9845, 0.1319, 0.7517], ["Ge", 0.5992, 0.1017, 0.9338], ["O", 0.8514, 0.3147, 0.5723], ["O", 0.4706, 0.5119, 0.5499], ["O", 0.3299, 0.5822, 0.7692], ["O", 0.318, 0.6599, 0.9264], ["O", 0.6331, 0.0247, 0.7011], ["Ge", 0.8011, 0.7667, 0.8992], ["O", 0.4513, 0.8075, 0.8975], ["O", 0.25, 0.4846, 0.6899], ["O", 0.642, 0.6322, 0.424], ["O", 0.2973, 0.2879, 0.44], ["O", 0.8498, 0.7371, 0.5453], ["O", 0.6754, 0.4695, 0.8041], ["Ge", 0.6949, 0.6991, 0.5503], ["O", 0.0909, 0.3279, 0.5902], ["O", 0.642, 0.3311, 0.5285], ["B", 0.033, 0.4487, 0.4862], ["O", 0.1772, 0.4768, 0.8256], ["O", 0.832, 0.7473, 0.4589], ["Ge", 0.1461, 0.6109, 0.6994], ["O", 0.6735, 0.66, 0.6], ["O", 0.0022, 0.5285, 0.4548], ["O", 0.9597, 0.7721, 0.8982], ["O", 0.4998, 0.0315, 0.8398], ["O", 0.177, 0.3339, 0.7528], ["O", 0.9644, 0.283, 0.9526], ["O", 0.603, 0.8302, 0.54], ["O", 0.4222, 0.4082, 0.8303], ["O", 0.192, 0.15, 0.5069], ["Ge", 0.3433, 0.4309, 0.5679], ["O", 0.0754, 0.5633, 0.7454], ["O", 0.0382, 0.6313, 0.6628], ["Ge", 0.7585, 0.4671, 0.9074], ["O", 0.1208, 0.1287, 0.987], ["O", 0.4811, 0.0596, 0.4538], ["Ge", 0.3533, 0.7294, 0.7477], ["O", 0.8798, 0.1791, 0.4671], ["O", 0.5436, 0.2305, 0.9582], ["O", 0.8959, 0.8992, 0.9913], ["O", 0.3719, 0.2902, 0.5928], ["O", 0.1233, 0.12, 0.4165], ["Ge", 0.5801, 0.3858, 0.8364], ["B", 0.5729, 0.1345, 0.8488], ["O", 0.5842, 0.2294, 0.8224], ["O", 0.4876, 0.9904, 0.9339], ["O", 0.6117, 0.6217, 0.9891], ["O", 0.9983, 0.1982, 0.8876], ["Ge", 0.1212, 0.1851, 0.7741], ["O", 0.7853, 0.9376, 0.6427], ["O", 0.2251, 0.9401, 0.4937], ["Ge", 0.7978, 0.0651, 0.6098], ["Ge", 0.5364, 0.1786, 0.4849], ["Ge", 0.6679, 0.8888, 0.6735], ["O", 0.6781, 0.585, 0.5136], ["O", 0.7017, 0.7671, 0.707], ["O", 0.3769, 0.6484, 0.8566]]}, "structure_after_r2scan": {"lattice_angstrom": [[10.88, 0.0, 0.0], [0.0, 10.88, 0.0], [0.0, 0.0, 33.201]], "sites_fractional": [["Si", 0.0266, 0.0238, 0.397], ["Si", 0.2264, 0.2256, 0.4021], ["Si", 0.9636, 0.4707, 0.4105], ["Si", 0.2882, 0.7681, 0.409], ["Si", 0.4769, 0.9929, 0.4092], ["Si", 0.7985, 0.2375, 0.432], ["Si", 0.544, 0.5212, 0.4168], ["Si", 0.7547, 0.7289, 0.4162], ["Si", 0.1164, 0.3774, 0.3694], ["Si", 0.3749, 0.1239, 0.3645], ["Si", 0.1363, 0.8664, 0.3663], ["Si", 0.39, 0.6159, 0.3712], ["Si", 0.6226, 0.3821, 0.3679], ["Si", 0.8644, 0.1393, 0.3682], ["Si", 0.6374, 0.8797, 0.3767], ["Si", 0.8772, 0.624, 0.3695], ["Si", 0.9973, 0.2546, 0.3271], ["Si", 0.2518, 0.9975, 0.3253], ["Si", 0.0013, 0.7476, 0.3278], ["Si", 0.2512, 0.5002, 0.3298], ["Si", 0.5022, 0.2527, 0.3276], ["Si", 0.7489, 0.0001, 0.3296], ["Si", 0.5094, 0.7535, 0.331], ["Si", 0.7515, 0.5014, 0.3279], ["Si", 0.125, 0.125, 0.2867], ["Si", 0.375, 0.375, 0.2867], ["Si", 0.125, 0.625, 0.2867], ["Si", 0.375, 0.875, 0.2867], ["Si", 0.625, 0.125, 0.2867], ["Si", 0.875, 0.375, 0.2867], ["Si", 0.625, 0.625, 0.2867], ["Si", 0.875, 0.875, 0.2867], ["Si", 0.0, 0.0, 0.2458], ["Si", 0.25, 0.25, 0.2458], ["Si", 0.0, 0.5, 0.2458], ["Si", 0.25, 0.75, 0.2458], ["Si", 0.5, 0.0, 0.2458], ["Si", 0.75, 0.25, 0.2458], ["Si", 0.5, 0.5, 0.2458], ["Si", 0.75, 0.75, 0.2458], ["Si", 0.125, 0.375, 0.2048], ["Si", 0.375, 0.125, 0.2048], ["Si", 0.125, 0.875, 0.2048], ["Si", 0.375, 0.625, 0.2048], ["Si", 0.625, 0.375, 0.2048], ["Si", 0.875, 0.125, 0.2048], ["Si", 0.625, 0.875, 0.2048], ["Si", 0.875, 0.625, 0.2048], ["Si", 0.0, 0.25, 0.1638], ["Si", 0.25, 0.0, 0.1638], ["Si", 0.0, 0.75, 0.1638], ["Si", 0.25, 0.5, 0.1638], ["Si", 0.5, 0.25, 0.1638], ["Si", 0.75, 0.0, 0.1638], ["Si", 0.5, 0.75, 0.1638], ["Si", 0.75, 0.5, 0.1638], ["Si", 0.125, 0.125, 0.1229], ["Si", 0.375, 0.375, 0.1229], ["Si", 0.125, 0.625, 0.1229], ["Si", 0.375, 0.875, 0.1229], ["Si", 0.625, 0.125, 0.1229], ["Si", 0.875, 0.375, 0.1229], ["Si", 0.625, 0.625, 0.1229], ["Si", 0.875, 0.875, 0.1229], ["Si", 0.9953, 0.0049, 0.0823], ["Si", 0.2489, 0.2457, 0.0814], ["Si", 0.9982, 0.4995, 0.0803], ["Si", 0.2497, 0.7497, 0.0824], ["Si", 0.5022, 0.9994, 0.0794], ["Si", 0.7498, 0.25, 0.0817], ["Si", 0.4963, 0.5015, 0.0833], ["Si", 0.7532, 0.7487, 0.0822], ["Si", 0.1173, 0.365, 0.0407], ["Si", 0.3716, 0.1204, 0.0378], ["Si", 0.123, 0.8769, 0.0438], ["Si", 0.3655, 0.6182, 0.0419], ["Si", 0.6181, 0.3732, 0.0432], ["Si", 0.8697, 0.1261, 0.0406], ["Si", 0.6327, 0.871, 0.0399], ["Si", 0.871, 0.6246, 0.0386], ["Si", 0.0088, 0.2271, 0.9971], ["Si", 0.2135, 0.0201, 0.0005], ["Si", 0.9834, 0.7768, 0.0028], ["Si", 0.2635, 0.4684, 0.0026], ["Si", 0.4766, 0.2726, 0.001], ["Si", 0.7499, 0.9152, 0.9805], ["Si", 0.513, 0.7251, 0.0063], ["Si", 0.712, 0.5199, 0.0027], ["O", 0.6102, 0.4017, 0.8878], ["O", 0.4291, 0.2745, 0.503], ["B", 0.6902, 0.5745, 0.7872], ["Ge", 0.9796, 0.4152, 0.5701], ["Ge", 0.2577, 0.6948, 0.5881], ["O", 0.6585, 0.2389, 0.4505], ["O", 0.9622, 0.5273, 0.6075], ["B", 0.0375, 0.6199, 0.6197], ["O", 0.6367, 0.6023, 0.751], ["B", 0.0052, 0.1781, 0.8488], ["O", 0.7174, 0.8131, 0.945], ["O", 0.5097, 0.0551, 0.7545], ["O", 0.7323, 0.9736, 0.4798], ["Ge", 0.077, 0.202, 0.624], ["O", 0.1079, 0.6109, 0.9052], ["O", 0.8685, 0.3662, 0.8935], ["O", 0.7239, 0.0952, 0.7684], ["O", 0.2575, 0.0866, 0.7612], ["Ge", 0.2264, 0.3267, 0.6968], ["O", 0.8018, 0.0024, 0.5605], ["B", 0.0366, 0.6948, 0.9227], ["O", 0.7418, 0.608, 0.8922], ["Ge", 0.1946, 0.4956, 0.7737], ["O", 0.3267, 0.0273, 0.5477], ["B", 0.3717, 0.696, 0.8953], ["Ge", 0.8748, 0.0604, 0.7855], ["O", 0.5494, 0.8441, 0.6464], ["O", 0.7552, 0.4514, 0.9614], ["O", 0.1845, 0.5147, 0.9653], ["O", 0.3626, 0.8474, 0.7826], ["O", 0.0989, 0.2631, 0.6732], ["O", 0.6331, 0.4085, 0.6154], ["O", 0.7731, 0.6545, 0.8047], ["O", 0.1687, 0.97, 0.8838], ["O", 0.0479, 0.7231, 0.963], ["O", 0.2577, 0.4478, 0.9024], ["O", 0.8502, 0.3751, 0.4228], ["B", 0.251, 0.0392, 0.5148], ["O", 0.3106, 0.8004, 0.6238], ["B", 0.4617, 0.8619, 0.9338], ["Ge", 0.9277, 0.7723, 0.5007], ["O", 0.2941, 0.5412, 0.6015], ["O", 0.2604, 0.7104, 0.4533], ["Ge", 0.5868, 0.5581, 0.631], ["O", 0.4404, 0.0502, 0.6188], ["O", 0.3742, 0.3747, 0.9884], ["Ge", 0.6746, 0.9721, 0.5293], ["O", 0.9431, 0.1184, 0.6271], ["O", 0.0982, 0.6936, 0.5929], ["Ge", 0.4061, 0.9133, 0.6434], ["O", 0.1036, 0.3464, 0.474], ["O", 0.1102, 0.1993, 0.8257], ["O", 0.3826, 0.8795, 0.4175], ["O", 0.5082, 0.4686, 0.4614], ["Ge", 0.7582, 0.8121, 0.8117], ["O", 0.1963, 0.0999, 0.6151], ["O", 0.4971, 0.7396, 0.7204], ["O", 0.36, 0.2329, 0.6976], ["O", 0.6856, 0.1704, 0.608], ["O", 0.3047, 0.7316, 0.5395], ["Ge", 0.698, 0.3101, 0.5807], ["O", 0.241, 0.9542, 0.9559], ["O", 0.9905, 0.4743, 0.5222], ["O", 0.4559, 0.8045, 0.9699], ["O", 0.0731, 0.7105, 0.5041], ["O", 0.5779, 0.0982, 0.529], ["B", 0.6158, 0.7018, 0.7269], ["O", 0.9462, 0.9501, 0.4305], ["O", 0.7414, 0.8487, 0.8622], ["B", 0.9454, 0.2848, 0.913], ["O", 0.6274, 0.1381, 0.8853], ["O", 0.8752, 0.8996, 0.7891], ["Ge", 0.3657, 0.0879, 0.7217], ["Ge", 0.4881, 0.9377, 0.7966], ["O", 0.2491, 0.4144, 0.5261], ["Ge", 0.2155, 0.7798, 0.4984], ["B", 0.2153, 0.556, 0.9257], ["Ge", 0.8865, 0.018, 0.474], ["O", 0.6199, 0.8518, 0.7868], ["O", 0.9665, 0.9299, 0.5085], ["O", 0.7273, 0.0487, 0.9588], ["B", 0.6395, 0.0556, 0.7415], ["O", 0.2423, 0.7375, 0.7108], ["O", 0.3521, 0.9577, 0.6919], ["Ge", 0.2566, 0.2938, 0.4894], ["O", 0.8981, 0.13, 0.8325], ["B", 0.2016, 0.9659, 0.9189], ["Ge", 0.3049, 0.4939, 0.8559], ["Ge", 0.3343, 0.1279, 0.5888], ["Ge", 0.5677, 0.4627, 0.5109], ["O", 0.9928, 0.1158, 0.7537], ["Ge", 0.5931, 0.0963, 0.9345], ["O", 0.857, 0.3155, 0.575], ["O", 0.4748, 0.504, 0.5515], ["O", 0.3354, 0.5766, 0.7679], ["O", 0.3119, 0.6508, 0.9273], ["O", 0.6583, 0.0206, 0.7035], ["Ge", 0.7917, 0.7561, 0.9023], ["O", 0.441, 0.8026, 0.8983], ["O", 0.2513, 0.4818, 0.6863], ["O", 0.6422, 0.6311, 0.4244], ["O", 0.3066, 0.2823, 0.4387], ["O", 0.851, 0.7291, 0.5441], ["O", 0.6648, 0.4639, 0.8049], ["Ge", 0.695, 0.6964, 0.5486], ["O", 0.0982, 0.3192, 0.5883], ["O", 0.6515, 0.3338, 0.5296], ["B", 0.0381, 0.4456, 0.4847], ["O", 0.1721, 0.48, 0.8241], ["O", 0.8317, 0.7457, 0.4584], ["Ge", 0.1527, 0.6095, 0.6976], ["O", 0.6745, 0.6526, 0.5979], ["O", 0.0029, 0.5265, 0.4542], ["O", 0.9498, 0.7587, 0.9002], ["O", 0.5011, 0.0233, 0.8399], ["O", 0.181, 0.3303, 0.7518], ["O", 0.9574, 0.2797, 0.9541], ["O", 0.6069, 0.8309, 0.5399], ["O", 0.4134, 0.4034, 0.8304], ["O", 0.2008, 0.1493, 0.5055], ["Ge", 0.3435, 0.4254, 0.5674], ["O", 0.0815, 0.5625, 0.7432], ["O", 0.0468, 0.641, 0.6609], ["Ge", 0.7461, 0.4577, 0.9095], ["O", 0.1149, 0.1249, 0.9868], ["O", 0.4864, 0.0578, 0.4532], ["Ge", 0.3595, 0.724, 0.747], ["O", 0.8865, 0.1767, 0.4675], ["O", 0.5404, 0.226, 0.9591], ["O", 0.8952, 0.8939, 0.9894], ["O", 0.3722, 0.2847, 0.5921], ["O", 0.127, 0.1192, 0.4163], ["Ge", 0.5703, 0.3801, 0.8375], ["B", 0.5682, 0.1295, 0.8494], ["O", 0.5761, 0.2247, 0.8228], ["O", 0.4798, 0.9868, 0.9331], ["O", 0.6064, 0.6185, 0.9891], ["O", 0.011, 0.2075, 0.8885], ["Ge", 0.13, 0.1776, 0.7744], ["O", 0.7907, 0.9317, 0.6411], ["O", 0.2233, 0.9383, 0.4917], ["Ge", 0.8041, 0.0611, 0.6092], ["Ge", 0.5426, 0.1766, 0.4836], ["Ge", 0.6773, 0.886, 0.6741], ["O", 0.6705, 0.5863, 0.5114], ["O", 0.7095, 0.7609, 0.7063], ["O", 0.3696, 0.6426, 0.8573]]}, "definitions": "The barrier for holes is the channel's valence edge less the insulator's, and that for electrons is the insulator's conduction edge less the channel's. By our own rule, the glass's valence edge passes over one filled level for every 20 anions, which in oxides usually puts it 0.2 to 0.7 eV under the highest, and with nitrogen can put it further. Its conduction edge passes over up to as many empty levels that are spread over fewer than ten atoms.", "notes_on_the_results": {"why_null": "Most of this design's stacks have no gap, so charge can cross their interfaces and pin the line-up. The mean barriers are left null, as are those of each stack with no gap."}, "run_times": ["r²SCAN and HSE06 on the channel's crystal in our DFT code (8 atoms): 26 s on 16 vCPUs (Intel Xeon).", "melt, quench and vibrations of the glass with PET-MAD, 6 runs (114 atoms): 2,451 to 2,650 s each on 4 vCPUs (AMD EPYC).", "r²SCAN relaxation of the glass in our DFT code, 6 runs (114 atoms): 265 to 439 s each on 16 vCPUs (AMD EPYC, Intel Xeon).", "levels of the glass in our DFT code, once with HSE06 and twice with dielectric-dependent PBE0, 6 runs (114 atoms): 340 to 924 s each on 16 vCPUs (AMD EPYC, Intel Xeon).", "melt and quench of the insulator on the channel with PET-MAD, 10 runs (235 atoms): 533 to 1,844 s each on 16 vCPUs (AMD EPYC, Intel Xeon).", "r²SCAN relaxation of the stack in our DFT code, 10 runs (235 atoms): 141 to 675 s each on 16 vCPUs (AMD EPYC, Intel Xeon)."]}